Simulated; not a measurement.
{"formula": "Ba2YSbO6", "space_group": "Fm-3m", "property": "lattice thermal conductivity", "of": {"temperature_K": 600}, "method": {"name": "the phonons' Boltzmann equation by relaxation times, with three-phonon and isotope scattering, and wave-like tunnelling between branches, on forces from r²SCAN", "program": "The DFT code and phono3py 4.13, with our own scripts for the force constants", "known_error": "In our tests near 300 K, some in PBEsol, crystals that were too anharmonic for this method or had imaginary modes came out at 0.3 to 4 times the measured value."}, "notes": ["The crystal is taken as perfectly ordered, and any mixing of its elements on one kind of site, as in a solid solution, would usually lower the conductivity, and greatly if their masses differ widely.", "The values leave out spin–orbit coupling.", "The remaining notes are on the crystal's structure and ground state.", "The gap in r²SCAN is typically 20 to 30% too narrow, by our tests."], "caution": "Some of these results are doubtful; see the notes after them.", "values": {"conductivity_W_per_m_K": null}, "structure": {"cell": {"a": 8.434}, "sites": [["Ba", "8c", 0.25, 0.25, 0.25], ["Y", "4a", 0, 0, 0], ["Sb", "4b", 0.5, 0.5, 0.5], ["O", "24e", 0.2639, 0, 0]], "relaxed_in": "r²SCAN", "starting_structure": "a calculated one from the Materials Project"}, "ground_state": {"method": "r²SCAN", "program": "dft", "energy_above_hull_meV_per_atom": 0, "magnetic_order": "none"}, "notes_on_the_results": {"notes": ["The conductivity isn't settled, since the fitted force constants give imaginary phonons, among them one of 6i cm⁻¹ at Γ, with 100% of its kinetic energy on O, which may be the fit's error or a real instability.", "With the imaginary modes simply left out, phono3py gives 2.6 W/(m K) at 600 K, as a mean over directions. That is by relaxation times and tunnelling, and without four-phonon scattering. It may be far off, and counts as no value. In our test in DFT, five real crystals with modes of up to 110i cm⁻¹ came out at 0.3 to 1.9 times their measured conductivities.", "In its harmonic spectrum, by frozen waves, a mode at Γ or on the zone's boundary is too soft, beside the calculation's noise, to be sure of its frequency or that it's real."]}, "run_times": {"this_property": ["Drawing of randomly displaced supercells: 1 s on 4 vCPUs (AMD EPYC).", "r²SCAN single point, 46 runs: from 10 s (30 atoms, 4 k-points) to 26 s (40 atoms, 2×2×2 k-mesh) on 4 vCPUs (AMD EPYC), summing to 13 min.", "r²SCAN single point, 10 runs (50 atoms): from 10 s (2×2×2 k-mesh) to 14 s (12 k-points) on 16 vCPUs (AMD EPYC), summing to 1.8 min.", "r²SCAN DFPT permittivity and Born charges with their ground state (10 atoms, 4×4×4 k-mesh, further k-points of its own for the field's response): 9 s on 4 vCPUs (AMD EPYC 9R45).", "phono3py, harmonic phonons, after a fit of force constants to given forces (10 atoms, 729 q-points): 11 s on 16 vCPUs (AMD EPYC).", "phono3py, phonon Boltzmann transport by relaxation times with three-phonon scattering, after a fit of force constants to given forces (10 atoms, 729 q-points): 22 s on 16 vCPUs (AMD EPYC).", "Together these used 92 vCPU-minutes."]}}